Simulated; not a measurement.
{"formula": "MnV5I12", "space_group": "C2/m", "property": "orbital make-up of the electronic states", "method": {"name": "r²SCAN+U+rVV10 (U = 1.7 eV on Mn and 1 eV on V), with Löwdin's projections of the states", "program": "our DFT code", "known_error": "In our tests on eleven compounds of Cr to Ni, VASP's U, which acts on other orbitals than our DFT code's, gave the d states 1 to 9 points more of the valence edge, in one made the lowest empty state another band's, and moved the d states' centre up by up to 0.4 eV and the anion's p down by up to 0.6 in the five where those were compared, while another choice of orbitals often changes a share by 10 to 60% of itself."}, "notes": ["Our DFT code projects the states on free atoms' orbitals, made orthogonal by Löwdin's method, and our own script averages over energy, so counts and shares are approximate.", "A shell's centre is the mean energy of the middle 80% of its filled states, over all its element's atoms, and its marks are the means around their 10% and 90% points. Its count includes its share of the bonds, so a formally empty shell has one too.", "Energies are from the valence-band top, and states are counted down to −12 eV, or −17 for V 3d and I 5p. A shell may have gaps between its marks, so its centre is a mean and needn't be a level. Weight in a distant band can pull a mark far out, and the centre too.", "The U lowers the filled states of the shell that it acts on and raises the empty ones, so these figures depend on its size.", "The shares of the highest filled and the lowest empty state are means over any states that are degenerate with them. Those within 0.3 eV can differ, since a flatter band nearby can outweigh that state.", "The rest of the states lies in shells that aren't named, such as most elements' outer s, or in no orbital, as between the atoms. Most metals' empty p shells aren't projected on, so their neighbours' counts and shares take in part of that weight.", "These states are calculated without spin–orbit coupling, which would split I 5p.", "The remaining notes are on the crystal's structure and ground state.", "In our tests on five chlorides and bromides, the gap in r²SCAN with a U was up to 1.5 eV too narrow.", "r²SCAN+U+rVV10 can choose the wrong magnetic order, or give one to a crystal that really has none."], "caution": "The crystal's structure or ground state is in some doubt; see the notes after the results.", "values": {"filled_shells": {"Mn 3d": {"electrons_per_atom": 5.2, "centre_eV": -4.31, "lower_mark_eV": -4.8, "upper_mark_eV": -2.3}, "V 3d": {"electrons_per_atom": 3.7, "centre_eV": -0.86, "lower_mark_eV": -2.9, "upper_mark_eV": -0.2}, "I 5p": {"electrons_per_atom": 5.4, "centre_eV": -2.54, "lower_mark_eV": -4.1, "upper_mark_eV": -1.2}}, "shares_within_0.3_eV_of_the_valence_band_top_percent": {"V 3d": 80, "I 5p": 19, "the rest": 1}, "shares_within_0.3_eV_of_the_conduction_band_bottom_percent": {"V 3d": 67, "I 5p": 15, "Mn 3d": 10, "the rest": 8}, "shares_of_the_highest_filled_state_percent": {"V 3d": 71, "I 5p": 28, "the rest": 1}, "shares_of_the_lowest_empty_state_percent": {"V 3d": 77, "I 5p": 14, "the rest": 9}, "other_spins_edge_below_the_valence_band_top_eV": 0.74, "other_spins_edge_above_the_conduction_band_bottom_eV": 0.07, "top_and_bottom_have_opposite_spins": false}, "structure": {"cell": {"a": 7.113, "b": 12.32, "c": 13.731, "beta": 99.94}, "sites": [["Mn", "2a", 0, 0, 0], ["V", "2d", 0, 0.5, 0.5], ["V", "4g", 0, 0.3333, 0], ["V", "4h", 0, 0.1666, 0.5], ["I", "4i", 0.127, 0, 0.381], ["I", "4i", 0.2983, 0, 0.8793], ["I", "8j", 0.1271, 0.3333, 0.3812], ["I", "8j", 0.2095, 0.1693, 0.1207]], "relaxed_in": "r²SCAN+U+rVV10 (U = 1.7 eV on Mn and 1 eV on V)", "starting_structure": "a guess, made by putting other elements into another crystal's structure, and relaxing or resizing it with learned potentials"}, "ground_state": {"method": "r²SCAN+U+rVV10", "program": "our DFT code", "energy_above_hull_meV_per_atom": 0, "magnetic_order": "ferromagnetic", "kind_of_order_is_decided_in_this_method": false}, "notes_on_the_results": {"notes": ["The remaining notes are on the crystal's structure and ground state.", "The magnetic order is undecided, since the lowest states are too close to rank with confidence.", "The gap depends on the order: in r²SCAN+U+rVV10 and on the same k-points, another state, with opposed spins and no net moment, has a gap that is 0.14 eV wider."]}, "run_times": {"this_property": ["Our DFT code, r²SCAN+U+rVV10 single point with density of states (18 atoms, 48 k-points, 324-point k-mesh for the density of states, spin-polarised): 4.5 min on 16 vCPUs (Intel Xeon)."]}}